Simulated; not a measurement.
{"property": "hyperfine couplings of a paramagnetic defect, as ESR and ENDOR would see them", "host": "bixbyite Y₂O₃", "formula": "Y2O3", "defect": "Ca on a site of Y next to N on a site of O", "symbol": "Ca_Y–N_O", "charge": -1, "spin_S": "1/2", "lies_on": "site 2 of Y's 2 kinds (6 O at a mean 2.28 Å in the crystal)", "method": "Every coupling is calculated by DFT, and not measured, in the plane-wave PAW program VASP 6.6.1 (a patched build), with the tensors as in Szász, Hornos, Marsman and Gali (Phys. Rev. B 88, 075202). Each is under its method's name: the screened hybrid HSE06; DD-PBE0, an unscreened hybrid with a share of 1/ε∞ = 0.267 of exact exchange (with ε∞ from r²SCAN in our DFT code); the meta-GGA r²SCAN; or the GGA PBEsol. With less exact exchange a trapped carrier tends to spread further. The cell has 160 sites, on r²SCAN's lattice from our DFT code, with the Γ point alone, a cutoff of 400 eV and the PAW files Ca_sv_GW, N, O and Y_sv. The starting structure and the spin came from an earlier search over sites, shapes and spins, in r²SCAN and HSE06 in our DFT code. HSE06 relaxed it at that spin, aiming at forces under 0.05 eV/Å. Each method was then made self-consistent at that one structure and spin, from HSE06's orbitals. The contact term includes VASP's perturbative term for the core's polarisation at N and O, which VASP finds with a GGA's potential in every method. It leaves out the frozen core's polarisation at Ca and Y. The calculation is scalar-relativistic, with no spin–orbit coupling, and so has no g shift and no orbital term. It has no vibrations either. Nuclear spins, moments and abundances are from EasySpin's table, after Stone (IAEA INDC(NDS)-0658 and 0650).", "lab_check": "For nuclei other than transition-metal guests' own, the method passed its check against 73 measured couplings of 45 centres: HSE06's median error in a coupling's size was 7%, with 65 within 30%. DD-PBE0's was 7%, r²SCAN's 10% and PBEsol's 19%. HSE06's median error in 16 measured quadrupole couplings' sizes was 8%, and 58 of 71 centres had the point group of their source's model. Signs weren't checked, and many of the measured values were read from abstracts or from others' tables. Another 8 measured centres have no finished calculation.", "known_error": "In tests in HSE06 on a few centres, the largest coupling of the atom with the most spin changed by up to 7% in a cell twice as large (5 centres, in SiC, AlN, Si₃N₄ and HfO₂), by up to 3% with a higher cutoff and finer grids (9 centres), and by under 1% when relaxed further (10). In the first two of those tests, weaker couplings changed by up to 11% and 6%. All of those were at the Γ point. For five more centres in smaller cells of InGaZnO₄, In₂O₃ and ZnO, three of them at a mean-value point, the higher cutoff and finer grids changed none by over 4%. In narrower gaps the spin reaches further, and the errors are larger: for Se⁺ in Si, in PBEsol, 512 sites on a mesh changed the nearest Si's coupling by about 20%, and a weaker one by over a factor of two. Each PAW file was tested on a few small radicals or free ions, against all-electron X2C in PySCF in the same functional, with the coupling's operator by our own code. Each isotope below has VASP's error in a for the worst test with s-like spin, and for the worst with pure p or d spin, whose a comes from polarisation alone, where there was such a test. Those errors are percentages of the all-electron HSE06 value, and a positive one lies on the side away from zero. With p or d spin, much of r²SCAN's and PBEsol's difference from HSE06 in a is this error in the core's treatment, so b and the atoms' spins compare the functionals more fairly. The field gradients weren't tested in that way. Quadrupole couplings of B, Zn, Ga, Ge and In may be somewhat off. Searching 61 defects again, with three times the random moves, found a lower state at 7 of their 183 stable charges (4%).", "definitions": "Couplings are for H = S·A·I, with the state's whole spin S, and include the sign of the isotope's magnetic moment. The isotropic part a is the contact term. The axial part b is half of the dipolar principal value of largest size, so an axial tensor has a + 2b along its axis and a − b across it. At g = 2, 28.0 MHz splits a line by 1 mT. Vzz is the electric field gradient's principal value of largest size, and η is |Vxx − Vyy|/|Vzz|. In the methods other than HSE06, b and Vzz are from the principal values whose axes lie nearest to HSE06's. An atom's spin is the net spin, in electrons, of all the space that is nearer to it than to any other atom, so a vacancy's is shared among its neighbours. The parts by angular momentum are those within its PAW sphere, which misses much of a diffuse orbital and can take in some of a neighbour's. Places are in Å from the defect's middle. They and the axes are in the Cartesian frame of the primitive cell below. A small v is a vacancy.", "structure_in_HSE06": {"in_words": "One Ca lies on a 6-fold site of Y, with 5 O at 2.29 to 2.41 Å and 1 N at 2.51 Å. One N lies on a 4-fold site of O, with 3 Y at 2.27 to 2.34 Å and 1 Ca at 2.51 Å. Those two atoms are 2.51 Å apart.", "atoms_as_element_x_y_z_spin": ["Ca 0.68 -0.82 0.67 0.03", "N -0.68 0.82 -0.67 0.88", "Y -1.67 1.86 1.09 0.00", "O 2.30 -1.89 1.87 0.00", "Y 1.04 1.51 -2.03 0.00", "O 2.30 0.28 -0.56 0.02", "Y -1.64 -0.84 -2.01 0.00", "O -0.22 -2.23 -1.01 0.01", "O -0.23 0.62 2.34 0.02", "O -0.65 -2.35 1.98 0.00", "O -0.27 0.24 -3.53 0.01", "O -2.72 3.02 -0.59 0.03"]}, "spin_on_all_atoms_by_element": {"HSE06": {"Ca": 0.03, "N": 0.88, "O": 0.09, "Y": -0.01}, "DD-PBE0": {"Ca": 0.03, "N": 0.88, "O": 0.09, "Y": -0.01}, "r²SCAN": {"Ca": 0.03, "N": 0.86, "O": 0.11, "Y": -0.01}, "PBEsol": {"Ca": 0.03, "N": 0.81, "O": 0.16, "Y": 0.0}}, "isotopes": {"¹⁴N": {"I": "1", "γ/2π_MHz/T": 3.078, "Q_barn": 0.02044, "natural_abundance_percent": 99.632, "tests_on_radicals": {"with s-like spin": {"all_electron_a_in_HSE06_MHz": 127, "VASP's_error_percent": {"HSE06": 2, "r²SCAN": 13, "PBEsol": 5}}, "with pure p spin": {"all_electron_a_in_HSE06_MHz": 26.2, "VASP's_error_percent": {"HSE06": 6, "r²SCAN": 67, "PBEsol": 22}}, "VASP's_error_in_b_in_HSE06_percent": 3}}, "⁴³Ca": {"I": "7/2", "γ/2π_MHz/T": -2.869, "Q_barn": -0.0408, "natural_abundance_percent": 0.135, "tests_on_radicals": {"with s-like spin": {"all_electron_a_in_HSE06_MHz": -299, "VASP's_error_percent": {"HSE06": 2, "r²SCAN": 3, "PBEsol": 3}}, "VASP's_error_in_b_in_HSE06_percent": -3}}, "¹⁷O": {"I": "5/2", "γ/2π_MHz/T": -5.774, "Q_barn": -0.0256, "natural_abundance_percent": 0.038, "tests_on_radicals": {"with s-like spin": {"all_electron_a_in_HSE06_MHz": -275, "VASP's_error_percent": {"HSE06": 3, "r²SCAN": 15, "PBEsol": 6}}, "with pure p spin": {"all_electron_a_in_HSE06_MHz": -58.8, "VASP's_error_percent": {"HSE06": 5, "r²SCAN": 69, "PBEsol": 19}}, "VASP's_error_in_b_in_HSE06_percent": 2}}, "⁸⁹Y": {"I": "1/2", "γ/2π_MHz/T": -2.095, "natural_abundance_percent": 100.0, "tests_on_radicals": {"with pure d spin": "none", "with s-like spin": {"all_electron_a_in_HSE06_MHz": -782, "VASP's_error_percent": {"HSE06": 3, "r²SCAN": 4, "PBEsol": 3}}, "VASP's_error_in_b_in_HSE06_percent": 8}}}, "about_the_shells": "No symmetry was imposed on the runs. The approximate point group has those of the crystal's operations that keep the nearby atoms within 0.07 Å (0.2 Å in a flexible network, if its bonds match), and the main spins and their couplings within 15%, in HSE06 or on a mesh if one was run. Spins and tensors are averaged over it, since the supercell and its k-point often have less symmetry than the defect. Where they split like nuclei by more than that, the group found is too low. A shell is the nuclei of one element that lie about as far from the defect's middle and whose principal values match within about 5% of the largest, by symmetry or by chance. Its values are their mean, and its place, neighbours and axis are those of one of them. Only the defect's own atoms, those with the most spin and the most strongly coupled are given, and none that lies nearly as close to the defect's image in the next cell. The values are for one frozen structure, whose spin can be gathered on fewer atoms than ESR finds. A real centre that hops or tunnels between like distortions shows their average, and one on another of the host's sites may differ.", "approximate_point_group": "C1", "shells": [{"nucleus": "¹⁴N", "count": 1, "role": "the defect's own and the one with the most spin in HSE06", "place_Å": "-0.68 0.82 -0.67", "neighbours": "3 Y at 2.27 to 2.34 Å and 1 Ca at 2.51 Å", "spin_on_each_atom": {"HSE06": 0.879, "DD-PBE0": 0.882, "r²SCAN": 0.864, "PBEsol": 0.811}, "spin_in_its_sphere_in_HSE06": {"s": 0.015, "p": 0.521}, "isotropic_a_MHz": {"HSE06": 12.1, "DD-PBE0": 12.3, "r²SCAN": 36.3, "PBEsol": 11.6}, "core's_part_of_a_in_HSE06_MHz": -37.0, "axial_b_MHz": {"HSE06": 36.2, "DD-PBE0": 36.3, "r²SCAN": 36.4, "PBEsol": 33.1}, "principal_values_in_HSE06_MHz": [84.5, -24.5, -23.6], "axis_of_b_in_HSE06": "0.59 -0.57 0.58", "quadrupole_coupling_eQVzz/h_MHz": {"HSE06": 6.55, "DD-PBE0": 6.57, "r²SCAN": 6.42, "PBEsol": 6.09}, "η_in_HSE06": 0.17}, {"nucleus": "⁴³Ca", "count": 1, "role": "the defect's own", "place_Å": "0.68 -0.82 0.67", "from_the_nearest_atom_with_the_most_spin_Å": 2.51, "neighbours": "5 O at 2.29 to 2.41 Å and 1 N at 2.51 Å", "spin_on_each_atom": {"HSE06": 0.033, "DD-PBE0": 0.033, "r²SCAN": 0.032, "PBEsol": 0.032}, "spin_in_its_sphere_in_HSE06": {"s": 0.004, "p": 0.005, "d": 0.014}, "isotropic_a_MHz": {"HSE06": -11.7, "DD-PBE0": -11.9, "r²SCAN": -11.0, "PBEsol": -7.09}, "axial_b_MHz": {"HSE06": -3.26, "DD-PBE0": -3.27, "r²SCAN": -3.41, "PBEsol": -3.13}, "principal_values_in_HSE06_MHz": [-18.2, -8.45, -8.4], "axis_of_b_in_HSE06": "-0.59 0.63 -0.51", "quadrupole_coupling_eQVzz/h_MHz": {"HSE06": 2.08, "DD-PBE0": 2.07, "r²SCAN": 2.08, "PBEsol": 1.99}, "η_in_HSE06": 0.53}, {"nucleus": "¹⁷O", "count": 1, "place_Å": "-2.72 3.02 -0.59", "from_the_nearest_atom_with_the_most_spin_Å": 3.0, "neighbours": "4 Y at 2.26 to 2.31 Å", "spin_on_each_atom": {"HSE06": 0.028, "DD-PBE0": 0.028, "r²SCAN": 0.034, "PBEsol": 0.044}, "spin_in_its_sphere_in_HSE06": {"s": 0.001, "p": 0.024}, "isotropic_a_MHz": {"HSE06": -10.3, "DD-PBE0": -10.3, "r²SCAN": -12.5, "PBEsol": -9.67}, "core's_part_of_a_in_HSE06_MHz": 3.86, "axial_b_MHz": {"HSE06": -4.8, "DD-PBE0": -4.71, "r²SCAN": -5.81, "PBEsol": -6.95}, "principal_values_in_HSE06_MHz": [-19.9, -5.53, -5.48], "axis_of_b_in_HSE06": "-0.63 0.73 0.27", "quadrupole_coupling_eQVzz/h_MHz": {"HSE06": 0.57, "DD-PBE0": 0.57, "r²SCAN": 0.67, "PBEsol": 0.7}, "η_in_HSE06": 0.91}, {"nucleus": "¹⁷O", "count": 1, "place_Å": "2.30 0.28 -0.56", "from_the_nearest_atom_with_the_most_spin_Å": 3.03, "neighbours": "3 Y at 2.23 to 2.29 Å and 1 Ca at 2.31 Å", "spin_on_each_atom": {"HSE06": 0.015, "DD-PBE0": 0.015, "r²SCAN": 0.018, "PBEsol": 0.026}, "spin_in_its_sphere_in_HSE06": {"s": 0.001, "p": 0.013}, "isotropic_a_MHz": {"HSE06": -4.23, "DD-PBE0": -4.22, "r²SCAN": -5.09, "PBEsol": -3.39}, "core's_part_of_a_in_HSE06_MHz": 2.09, "axial_b_MHz": {"HSE06": -2.8, "DD-PBE0": -2.73, "r²SCAN": -3.31, "PBEsol": -4.19}, "principal_values_in_HSE06_MHz": [-9.83, -1.45, -1.42], "axis_of_b_in_HSE06": "0.99 -0.16 -0.05", "quadrupole_coupling_eQVzz/h_MHz": {"HSE06": -0.4, "DD-PBE0": -0.41, "r²SCAN": -0.42, "PBEsol": -0.34}, "η_in_HSE06": 0.26}, {"nucleus": "¹⁷O", "count": 1, "place_Å": "-0.23 0.62 2.34", "from_the_nearest_atom_with_the_most_spin_Å": 3.05, "neighbours": "3 Y at 2.21 to 2.27 Å and 1 Ca at 2.38 Å", "spin_on_each_atom": {"HSE06": 0.015, "DD-PBE0": 0.015, "r²SCAN": 0.018, "PBEsol": 0.025}, "spin_in_its_sphere_in_HSE06": {"s": 0.001, "p": 0.013}, "isotropic_a_MHz": {"HSE06": -3.9, "DD-PBE0": -3.89, "r²SCAN": -4.89, "PBEsol": -3.14}, "core's_part_of_a_in_HSE06_MHz": 2.06, "axial_b_MHz": {"HSE06": -2.76, "DD-PBE0": -2.7, "r²SCAN": -3.23, "PBEsol": -4.0}, "principal_values_in_HSE06_MHz": [-9.42, -1.17, -1.12], "axis_of_b_in_HSE06": "0.05 0.00 1.00", "quadrupole_coupling_eQVzz/h_MHz": {"HSE06": -1.14, "DD-PBE0": -1.15, "r²SCAN": -1.26, "PBEsol": -1.24}, "η_in_HSE06": 0.58}, {"nucleus": "⁸⁹Y", "count": 1, "place_Å": "-1.67 1.86 1.09", "from_the_nearest_atom_with_the_most_spin_Å": 2.27, "neighbours": "1 N at 2.27 Å and 5 O at 2.27 to 2.33 Å", "spin_on_each_atom": {"HSE06": -0.005, "DD-PBE0": -0.005, "r²SCAN": -0.007, "PBEsol": -0.006}, "spin_in_its_sphere_in_HSE06": {"s": -0.002, "p": -0.005, "d": -0.006, "f": 0.003}, "isotropic_a_MHz": {"HSE06": 8.85, "DD-PBE0": 8.95, "r²SCAN": 9.79, "PBEsol": 8.18}, "axial_b_MHz": {"HSE06": -0.34, "DD-PBE0": -0.35, "r²SCAN": -0.3, "PBEsol": -0.21}, "principal_values_in_HSE06_MHz": [9.27, 9.1, 8.18], "axis_of_b_in_HSE06": "0.34 -0.30 0.89"}, {"nucleus": "⁸⁹Y", "count": 1, "place_Å": "1.04 1.51 -2.03", "from_the_nearest_atom_with_the_most_spin_Å": 2.3, "neighbours": "5 O at 2.25 to 2.37 Å and 1 N at 2.30 Å", "spin_on_each_atom": {"HSE06": -0.002, "DD-PBE0": -0.002, "r²SCAN": -0.004, "PBEsol": -0.003}, "spin_in_its_sphere_in_HSE06": {"s": -0.002, "p": -0.002, "d": -0.004, "f": 0.003}, "isotropic_a_MHz": {"HSE06": 7.79, "DD-PBE0": 7.88, "r²SCAN": 8.47, "PBEsol": 6.82}, "axial_b_MHz": {"HSE06": -0.43, "DD-PBE0": -0.44, "r²SCAN": -0.41, "PBEsol": -0.37}, "principal_values_in_HSE06_MHz": [8.35, 8.09, 6.93], "axis_of_b_in_HSE06": "0.91 -0.42 0.01"}, {"nucleus": "¹⁷O", "count": 1, "place_Å": "-0.22 -2.23 -1.02", "from_the_nearest_atom_with_the_most_spin_Å": 3.1, "neighbours": "3 Y at 2.21 to 2.29 Å and 1 Ca at 2.38 Å", "spin_on_each_atom": {"HSE06": 0.011, "DD-PBE0": 0.01, "r²SCAN": 0.013, "PBEsol": 0.017}, "spin_in_its_sphere_in_HSE06": {"p": 0.009}, "isotropic_a_MHz": {"HSE06": -2.42, "DD-PBE0": -2.4, "r²SCAN": -2.96, "PBEsol": -1.76}, "core's_part_of_a_in_HSE06_MHz": 1.5, "axial_b_MHz": {"HSE06": -2.04, "DD-PBE0": -2.0, "r²SCAN": -2.37, "PBEsol": -2.92}, "principal_values_in_HSE06_MHz": [-6.5, -0.41, -0.35], "axis_of_b_in_HSE06": "0.00 0.96 0.27", "quadrupole_coupling_eQVzz/h_MHz": {"HSE06": -0.95, "DD-PBE0": -0.97, "r²SCAN": -1.06, "PBEsol": -0.98}, "η_in_HSE06": 0.46}], "agreement_between_methods": {"about": "Each is against HSE06. The overlap is 1 − Σ|s − s′|/Σ(|s| + |s′|) over all atoms, and is 1 where their spins are the same. The counts and the mean are over the shells above that have a principal value of 5 MHz or more in HSE06, and the mean is of the changes' sizes, in the principal value whose axis lies nearest to that of HSE06's largest. DD-PBE0 has nearly HSE06's share of exact exchange in this host, so their agreement is little test.", "DD-PBE0": {"overlap_of_the_atoms'_spins": 1.0, "shells_with_the_same_sign_of_a": "8 of 8", "same_strongest_shell": true, "mean_change_in_the_largest_principal_value_percent": 1}, "r²SCAN": {"overlap_of_the_atoms'_spins": 0.98, "shells_with_the_same_sign_of_a": "8 of 8", "same_strongest_shell": true, "mean_change_in_the_largest_principal_value_percent": 16}, "PBEsol": {"overlap_of_the_atoms'_spins": 0.93, "shells_with_the_same_sign_of_a": "8 of 8", "same_strongest_shell": true, "mean_change_in_the_largest_principal_value_percent": 16}}, "host_crystal": {"space_group": "Ia-3", "primitive_cell_Å": ["5.3045 5.3045 5.3045", "5.3045 -5.3045 -5.3045", "-5.3045 5.3045 -5.3045"], "supercell_matrix": [[-1, 1, 0], [0, -1, 1], [1, 2, 1]], "nearest_image_Å": 15}, "run_times": ["a rough start in PBEsol or PBEsol+U, an HSE06 relaxation, and the couplings in HSE06 and then in the three other methods, in VASP (160 atoms): 4,172 s on 32 vCPUs (Intel Xeon)."]}